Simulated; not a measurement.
{"formula": "Cs2KUS4", "space_group": "P2/m", "property": "effective masses", "method": {"name": "r²SCAN+rVV10 without spin–orbit coupling or phonons, as the bare bands' conductivity masses, averaged over each edge's carriers at 300 K", "program": "The DFT code and BoltzTraP2 26.3.1"}, "notes": ["A carrier's mass is the harmonic mean over directions.", "The distance to the next band is the least at one k-point, among the states within 0.1 eV of the edge.", "The moments are held in their order, which a real crystal may have lost at 300 K. Another order, even of nearly the same energy, can halve or double a heavy mass.", "Values are capped at 50 mₑ. A heavier mass is only rough, and the interpolation's noise can make it far too light.", "In reality an actinide's 5f bands are much changed by spin–orbit coupling and by correlation, which are left out, so the figures for any edge that is made of them are only a rough guide.", "The remaining notes are on the crystal's structure and ground state.", "A partly filled 5f shell has several states in r²SCAN, and a calculation can end in one that is up to 0.1 eV per atom above the lowest, with another gap and another ranking of the magnetic orders.", "The ground state's moments on uranium are the spins alone, without the orbital moments that spin–orbit coupling brings. The real moments on uranium, and their order, may be quite different, or they may vanish.", "r²SCAN puts the filled 5f levels of uranium too high and the empty ones too low, so the real gap may be much wider than r²SCAN's.", "With spin–orbit coupling a gap in r²SCAN+rVV10 is usually too narrow, so it needn't be nearer the real one than the gap without.", "r²SCAN+rVV10 can choose the wrong magnetic order, or give one to a crystal that really has none."], "caution": "Some of these results are doubtful; see the notes after them.", "values": {"electron_mass_mₑ": 24, "electron_masses_by_direction_mₑ": {"along b": 8.8, "at 18° from the normal to the ab plane": "over 50", "at 18° from a": "over 50"}, "electron_density_of_states_mass_mₑ": 18, "effective_density_of_conduction_states_at_300_K_per_cm3": 1.9e+21, "distance_to_the_next_conduction_band_of_its_spin_eV": 0.0, "hole_mass_mₑ": "over 50", "hole_masses_by_direction_mₑ": {"along b": "over 50", "at 2° from c": "over 50", "at 2° from the normal to the bc plane": "over 50"}, "hole_density_of_states_mass_mₑ": 26, "effective_density_of_valence_states_at_300_K_per_cm3": 3.3e+21, "distance_to_the_next_valence_band_of_its_spin_eV": 0.16}, "structure": {"cell": {"a": 7.62, "b": 4.201, "c": 8.275, "beta": 107.24}, "sites": [["Cs", "1a", 0, 0, 0], ["Cs", "1e", 0.5, 0.5, 0], ["K", "1f", 0, 0.5, 0.5], ["U", "1g", 0.5, 0, 0.5], ["S", "2m", 0.2896, 0, 0.6852], ["S", "2n", 0.307, 0.5, 0.3189]], "relaxed_in": "r²SCAN+rVV10", "starting_structure": "a calculated one from the Alexandria database"}, "ground_state": {"method": "r²SCAN+rVV10", "program": "dft", "energy_above_hull_meV_per_atom": 21, "magnetic_order": "antiferromagnetic"}, "notes_on_the_results": {"notes": ["Electrons: 8.82 mₑ along b, 140 at 18° from the normal to the ab plane and 390 at 18° from a, with a harmonic mean of 24.4. Their density-of-states mass, with all bands and valleys, is 17.7 mₑ. At the edge's own wavevector, the next band of its spin lies 0.30 eV higher. Among the states within 0.1 eV of the edge, that vertical distance falls to zero.", "Holes: 370 mₑ along b, 1300 at 2° from c and 10000 at 2° from the normal to the bc plane, with a harmonic mean of 830. Their density-of-states mass, with all bands and valleys, is 26.0 mₑ. At the edge's own wavevector, the next band of its spin lies 0.46 eV lower. Among the states within 0.1 eV of the edge, that vertical distance falls to about 0.16 eV.", "The gap of these bands, 1.14 eV, is well under HSE06's, 2.24, so their edges may be other states than the real ones, or have other shapes.", "The magnetic cell is twice as large as the crystal's primitive cell. That folds the bands, so the next band can be the same one, brought from another wavevector."], "on_the_method": {"known_error": "We have no test on magnets or on bands as narrow as its electrons' and holes', whose masses depend strongly on the functional, and whose real carriers often hop as small polarons."}}, "run_times": {"this_property": ["r²SCAN+rVV10 single point with band energies, 5 runs (16 atoms, 80 k-points, spin-polarised): from 19 s (bands at 37 k-points) to 2.0 min (bands at 320 k-points) on 16 vCPUs, summing to 6.5 min.", "BoltzTraP2, band interpolation and Boltzmann transport (16 atoms, 10 bands, 237 irreducible k-points): 4 s on 4 vCPUs (AMD EPYC).", "Together these used 1.7 vCPU-hours."]}}